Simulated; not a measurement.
{"formula": "Ca2MgP2", "space_group": "Cmc2_1", "property": "dielectric response", "method": {"name": "r²SCAN perturbation theory, at 0 K", "program": "dft", "known_error": "In our tests against measurements, in r²SCAN, electronic permittivities of main-group and closed-shell compounds were typically 4% too high (65 crystals), and static ones under 20 were 4% off (85, mostly measured at room temperature)."}, "notes": ["The indices and the reflectance, at normal incidence, hold well below the gap and above the vibrations, and the polarisability is by Clausius and Mossotti's relation. A single permittivity is a mean over directions, and the single index and the reflectance follow from the mean electronic permittivity. The principal indices are listed lowest first, and the birefringence is their spread.", "Tensors have x along a and y in the plane of a and b, and a Born tensor is that of the atom at its site's listed position, with a row for each direction of the field. An element's sites are numbered in the structure's order.", "The listed frequencies are harmonic, at Γ and transverse, with each degenerate set given once. Stability away from Γ wasn't calculated.", "The static permittivity is for a cell that keeps its shape, so it leaves out any part from a piezoelectric strain.", "The remaining notes are on the crystal's structure and ground state.", "The gap in r²SCAN is typically 20 to 30% too narrow, by our tests."], "caution": "Some of these results are doubtful; see the notes after them.", "values": {"static_permittivity": 14.5, "electronic_permittivity": 7.12, "ionic_permittivity": 7.42, "refractive_index": 2.67, "principal_refractive_indices": [2.662, 2.664, 2.68], "birefringence": 0.018, "reflectance_below_the_gap": 0.207, "electronic_polarisability_Å3_per_formula_unit": 18.9, "static_permittivity_tensor": [[14.3, 0, 0], [0, 14.9, 0], [0, 0, 14.4]], "electronic_permittivity_tensor": [[7.18, 0, 0], [0, 7.09, 0], [0, 0, 7.1]], "born_charges_e": [{"site": "Ca1", "mean": 2.09, "tensor": [[2.29, 0, 0], [0, 1.66, -0.14], [0, -0.14, 2.33]]}, {"site": "Ca2", "mean": 2.34, "tensor": [[2.31, 0, 0], [0, 2.76, -0.36], [0, -0.38, 1.94]]}, {"site": "Mg", "mean": 1.66, "tensor": [[1.79, 0, 0], [0, 1.56, -0.06], [0, 0.09, 1.64]]}, {"site": "P1", "mean": -3.02, "tensor": [[-3.16, 0, 0], [0, -3.14, -0.19], [0, -0.05, -2.76]]}, {"site": "P2", "mean": -3.07, "tensor": [[-3.23, 0, 0], [0, -2.84, 0.41], [0, 0.17, -3.16]]}], "infrared_active_frequencies_cm-1": [127, 133, 133, 135, 163, 171, 194, 203, 207, 210, 213, 222, 225, 248, 249, 250, 270, 289, 302, 321, 345, 361], "permittivity_that_each_adds": [0.33, 0.22, 0.02, 0.03, 0.0, 0.47, 0.26, 0.11, 1.0, 0.04, 0.05, 0.98, 1.67, 0.53, 0.0, 0.45, 0.45, 0.04, 0.0, 0.29, 0.04, 0.43], "other_optical_frequencies_cm-1": [131, 165, 184, 198, 362], "highest_polar_longitudinal_frequency_cm-1": 407}, "structure": {"cell": {"a": 4.175, "b": 15.83, "c": 7.132}, "sites": [["Ca", "4a", 0, 0.0371, 0], ["Ca", "4a", 0, 0.2021, 0.3394], ["Mg", "4a", 0, 0.4029, 0.1541], ["P", "4a", 0, 0.1757, 0.7454], ["P", "4a", 0, 0.44, 0.7952]], "relaxed_in": "r²SCAN", "starting_structure": "a calculated one, made by putting other elements into a structure from the Materials Project or the Crystallography Open Database and relaxing it with the learned potential PET-OMat"}, "ground_state": {"method": "r²SCAN", "program": "dft", "energy_above_hull_meV_per_atom": 0, "magnetic_order": "none"}, "notes_on_the_results": {"notes": ["The k-mesh may be coarse for the vibrations. It wasn't refined further, since a small error in their forces would change the static permittivity by under 4%.", "Of the 7.42 that the ions add to the mean permittivity, 1.67 comes from the vibration at 225 cm⁻¹ (kinetic energy 55% P and 44% Ca), 1.00 from that at 207 cm⁻¹ (59% Ca and 33% P) and 0.98 from that at 222 cm⁻¹ (50% Ca and 46% P). The lowest vibration that adds 0.1 or more is at 127 cm⁻¹ (58% Ca, 28% P and 14% Mg), and adds 0.33. The polar vibrations' mean frequency, weighted by what each adds and taken over inverse squares, is 210 cm⁻¹.", "The lowest optical vibration's kinetic energy is 58% Ca, 28% P and 14% Mg, and the highest one's 58% Mg and 41% P."]}, "run_times": {"this_property": ["r²SCAN DFPT Γ-point phonons, permittivity and Born charges with their ground state (10 atoms, 60 k-points, further k-points of its own for the field's response): 31 s on 16 vCPUs (AMD EPYC)."]}}